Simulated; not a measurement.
{"formula": "BaZnF4", "space_group": "Cmc2_1", "property": "the electronic and static permittivities, Born charges and optical vibrations at Γ", "method": {"name": "the dielectric response, starting from the crystal as relaxed in LDA", "program": "our DFT code", "run_in": "LDA", "as_run": ["Our DFT code calculated the response to a field and the vibrations at Γ by perturbation theory in LDA, for the relaxed crystal."], "by_quantity": ["birefringence: LDA, of the electrons alone, at long wavelengths; in size", "refractive index: LDA, of the electrons alone, at long wavelengths"], "in_general": "Perturbation theory gives the electronic permittivity and, except in most magnets, the Born charges. Where it can't take the ground state's functional, another stands in. Harmonic vibrations give the ions' part. Against measurements, r²SCAN's electronic permittivity was typically 5% off (HSE06's 2%), at worst 31% high or 66% low, and the top frequency 3%. Across 120 crystals, r²SCAN's static permittivity was typically 4% off below 20, and 21% above. Our DFT code gives the electrons' response and force constants. A repeat uses VASP. Our own scripts take slopes where runs give only forces or Berry phases, impose symmetry and sum rules, find the modes, and apply Gonze and Lee's formulas."}, "notes": ["Our DFT code calculated the response to a field and the vibrations at Γ by perturbation theory in LDA, for the relaxed crystal."], "structure": {"cell": {"a": 4.131, "b": 14.167, "c": 5.697}, "sites": [["Ba", "4a", 0, 0.1463, 0], ["Zn", "4a", 0, 0.4115, 0.0381], ["F", "4a", 0, 0.0768, 0.5487], ["F", "4a", 0, 0.2998, 0.2432], ["F", "4a", 0, 0.3288, 0.7671], ["F", "4a", 0, 0.4701, 0.3664]], "relaxed_in": "LDA", "starting_structure": "a measured one from the Crystallography Open Database"}, "values": {"electronic_permittivity": 2.63, "static_permittivity": 12.1, "refractive_index": 1.621, "birefringence": 0.035, "lowest_optical_vibration_at_Γ_in_cm⁻¹": 57, "highest_vibration_at_Γ_without_the_longitudinal_shift_in_cm⁻¹": 501, "highest_vibration_at_Γ_with_the_longitudinal_shift_in_cm⁻¹": 515}, "notes_on_the_results": {"notes": ["Electronic permittivity ε∞, with the ions held: 2.68 along a, 2.57 along b and 2.63 along c, with a mean of 2.63. Well below the gap and above the vibrations, the mean gives a refractive index of 1.621, and the birefringence is 0.035.", "Born charges in e, as means over directions: Ba +2.71 (principal values +2.37, +2.83 and +2.93), Zn +2.25, F1 −1.24 (principal values −1.70, −1.15 and −0.86), F2 −1.26 (principal values −1.47, −1.18 and −1.14), F3 −1.25 (principal values −1.41, −1.26 and −1.06), F4 −1.22 (principal values −1.57, −1.06 and −1.02). For a shift and a field along c they are +2.67, +2.30, −1.11, −1.22, −1.40 and −1.25.", "Static permittivity, with the ions free and the cell held: 10.1 along a, 16.0 along b and 9.99 along c, with a mean of 12.1. Of the 9.42 that the ions add to the mean, 3.10 comes from the vibration at 57 cm⁻¹ (kinetic energy 60% Ba and 31% F), 1.30 from that at 179 cm⁻¹ (82% F and 16% Zn) and 1.03 from that at 205 cm⁻¹ (85% F and 14% Ba). The polar vibrations' mean frequency, weighted by what each adds and taken over inverse squares, is 87 cm⁻¹.", "Optical vibrations at Γ, without the longitudinal shift, run from 57 to 501 cm⁻¹, and number 33. The lowest one's kinetic energy is 60% Ba and 31% F, and the highest one's 96% F. With the field that a long polar wave brings, the highest frequency in any direction is 515 cm⁻¹, and that vibration's kinetic energy is 88% F and 11% Zn."]}, "run_times": {"this_calculation": ["Our DFT code, LDA DFPT Γ-point phonons, permittivity and Born charges with their ground state (12 atoms, 48 k-points): 2.7 min on 4 vCPUs (AMD EPYC)."]}}